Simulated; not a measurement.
{"material": "amorphous Sc₃₇Hf₃₅Zr₂₈ oxynitride with 12% N", "nominal_atomic_percent": {"Hf": 12.9, "N": 7.58, "O": 55.55, "Sc": 13.64, "Zr": 10.32}, "how_its_cells_were_made": "The learned potential PET-MAD-S 1.6 cooled 6 melts of about 100 atoms (starting temperature 4300 to 4500 K) at 94 to 300 K/ps, with its pressure corrected to DFT's, to 45% of their starting temperature, and then to 300 K in a few ps. VASP, in r²SCAN+rVV10 without spin, then relaxed each glass's atoms and volume at 0 K. Springs kept the hot anions from pairing. So fast a quench leaves more disorder than a real glass has, and the composition may really crystallise or unmix.", "cell": "Number 3 of 6. One cell's values scatter about the glass's.", "atoms_in_the_cell": {"Hf": 13, "N": 8, "O": 55, "Sc": 14, "Zr": 10}, "structure": {"method": "A learned potential's quench, last relaxed in r²SCAN+rVV10 by our DFT code.", "cubic_cell_side_angstrom": 10.779, "positions_angstrom": {"Hf": [[1.28, 10.62, 7.23], [2.43, 5.02, 8.49], [5.35, 9.43, 1.09], [6.25, 7.85, 8.34], [7.0, 5.7, 5.72], [2.64, 0.81, 9.85], [5.75, 0.48, 4.27], [7.55, 2.16, 6.99], [8.93, 5.62, 8.51], [10.26, 8.85, 9.35], [3.02, 8.55, 9.7], [1.97, 2.47, 3.86], [4.81, 3.19, 5.46]], "N": [[9.31, 5.56, 10.51], [5.83, 1.32, 6.17], [8.91, 1.85, 5.43], [1.42, 9.77, 9.27], [0.94, 0.87, 5.34], [3.98, 10.31, 10.55], [6.9, 5.8, 1.44], [0.5, 3.75, 4.64]], "O": [[1.74, 8.89, 3.29], [9.88, 9.86, 2.49], [3.12, 0.62, 7.86], [1.48, 4.31, 10.22], [3.7, 1.44, 4.52], [3.76, 3.64, 7.28], [0.69, 1.7, 8.01], [1.69, 0.6, 2.82], [4.28, 8.69, 8.0], [6.92, 5.96, 9.03], [8.68, 1.12, 8.25], [4.56, 9.73, 5.11], [4.02, 5.75, 1.46], [9.21, 7.04, 2.63], [4.49, 3.03, 1.92], [10.48, 7.98, 0.37], [9.06, 3.82, 7.55], [2.14, 9.19, 6.07], [9.37, 10.5, 10.42], [2.36, 8.41, 0.87], [8.12, 8.36, 9.55], [7.41, 2.21, 1.69], [0.99, 4.45, 7.18], [6.4, 3.92, 6.84], [4.7, 8.06, 2.45], [6.71, 0.07, 0.29], [6.31, 3.65, 10.43], [3.26, 6.72, 4.38], [6.88, 7.18, 4.24], [0.25, 6.55, 5.06], [0.96, 1.09, 0.25], [7.61, 10.64, 3.66], [9.67, 1.53, 2.78], [2.1, 6.74, 9.57], [7.36, 8.83, 1.63], [9.44, 4.02, 2.23], [8.41, 4.74, 4.56], [6.3, 2.51, 4.04], [3.13, 3.95, 4.6], [9.5, 2.7, 10.68], [8.35, 6.79, 6.82], [9.43, 9.11, 5.02], [3.85, 2.39, 10.25], [6.09, 1.41, 8.72], [1.73, 3.27, 2.07], [10.41, 7.03, 8.34], [6.71, 9.68, 7.74], [4.11, 4.82, 9.63], [5.62, 6.92, 6.68], [1.08, 5.97, 2.1], [5.27, 7.78, 10.26], [5.51, 4.94, 4.53], [10.29, 9.59, 7.43], [2.76, 6.36, 6.98], [5.09, 0.24, 2.32]], "Sc": [[10.22, 1.37, 9.53], [10.16, 5.48, 3.48], [3.85, 7.84, 6.11], [5.1, 3.22, 8.7], [5.0, 0.01, 7.48], [0.01, 2.58, 1.42], [10.11, 7.8, 6.36], [8.22, 8.54, 3.53], [0.94, 9.87, 1.62], [0.59, 6.07, 0.09], [7.57, 10.62, 9.28], [3.11, 3.95, 0.8], [8.14, 3.99, 0.63], [8.34, 0.17, 1.6]], "Zr": [[10.66, 2.85, 6.4], [2.61, 10.33, 4.42], [8.23, 2.89, 3.64], [5.56, 6.24, 2.98], [5.53, 1.88, 0.82], [8.49, 7.25, 0.76], [9.9, 0.22, 4.4], [2.62, 7.23, 2.48], [5.58, 5.72, 10.66], [1.85, 5.34, 5.43]]}}, "density": {"method": "The volume that VASP's r²SCAN+rVV10 gave after the learned potential's quench.", "known_error": "It was 4% from the measured density (root mean square) in 45 oxide glasses and dense films.", "g_per_cm3": 6.44}, "thermal_conductivity": {"method": "Calculated by the harmonic theory of Allen and Feldman, in r²SCAN+rVV10 without spin, by our plane-wave PAW DFT code. That relaxed the cell's atoms again at its volume, to 0.003 eV/Å, and found its force constants by perturbation theory, at 500 eV and Γ. They were interpolated to 4×4×4 wavevectors, with the long-ranged forces of the Born charges. A mode's diffusivity sums its couplings to the others by the heat flux, and we gave that sum's delta function a Gaussian's standard deviation of 1.1 meV, which is four spacings of the lower half of the modes. The modes have Bose–Einstein statistics, and the structure is frozen at every temperature. Anharmonicity, the long free paths of sound waves, any electrons' heat and a film's interfaces are left out.", "known_error": "It usually reads low, and it failed its check on films. For about 55 bulk oxide glasses at room temperature, it gave a median 0.8 of the measured value, and 0.65 to 1.1 for eight in ten. About a quarter of those were measured as diffusivities, which we multiplied by our own heat capacities. For 19 oxide and nitride films the median was 0.8 too, but that range was 0.5 to 1.6, and it predicted the changes between one laboratory's films no better than assuming none. In–Zn and In–Ga–Zn oxides read 0.45 to 0.75, and no oxide of Hf or Zr could be checked. Other temperatures are nearly unchecked, and the cold values can be much lower still, as Si₃N₄'s was at 100 K.", "at_300_k_w_per_m_k": 0.904, "along_x_y_and_z_at_300_k_w_per_m_k": [0.913, 0.877, 0.923], "by_temperature_w_per_m_k": {"100 K": 0.425, "150 K": 0.61, "200 K": 0.745, "250 K": 0.839, "300 K": 0.904, "400 K": 0.984, "500 K": 1.03, "600 K": 1.05}}, "dielectric_response": {"method": "Perturbation theory in r²SCAN+rVV10 by our DFT code, on a shifted 2×2×2 mesh, with the ions' part from the harmonic modes at Γ. One soft mode can dominate that part in a cell.", "known_error": "These weren't themselves checked against measurements. In 356 oxide cells both constants were a median 2% above those of a method in VASP, whose static constant erred by about 25% against measured oxides. That one was 1.6 to 1.8 times too high for five of nine films with much La or Zr, and only 0.4 to 0.6 of the four highest measured constants, those of Nb₂O₅, SrTa₂O₆, LaLuO₃ and a bismuth borate.", "electronic_dielectric_constant": 4.83, "static_dielectric_constant": 23.2, "mean_born_charges_e": {"Hf": 4.98, "N": -3.21, "O": -2.6, "Sc": 3.91, "Zr": 4.96}}, "notes_on_the_results": {"remarks": ["1 of the 6 melts showed Bragg peaks at first, and ended amorphous only when cooled again, faster."]}, "run_times": ["r²SCAN+rVV10 relaxation, perturbation theory with a field and Allen–Feldman sums in our DFT code (100 atoms): 796 s on 16 vCPUs (AMD EPYC)."]}